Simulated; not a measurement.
{"formula": "EuZn", "space_group": "Pm-3m", "property": "optical response and colour of a metal", "method": {"name": "r²SCAN", "program": "dft", "known_error": "In our tests on 21 metals, its reflectance near 633 nm missed the measured one by 4 percentage points in the median, but by 19 to 28 in copper, TiN and AuAl₂, and in an earlier test by 38 in VN."}, "notes": ["The spectrum is that of independent particles, without local fields or spin–orbit coupling. The free electrons' damping isn't calculated, but taken as 0.1 eV. The transitions between bands are smeared by 0.1 eV, and their lifetimes, which would smooth peaks and dips, are left out.", "A reflectance is a flat surface's at normal incidence, and the colour is that of its mirror reflection in daylight. They and ε are means over polarisations. The film is free-standing and has that mean ε, and the sunlight is AM1.5G. The sphere is far smaller than the wavelength, and a value for a range is a mean over photon energy. The dip is the lowest clear local minimum from 390 to 750 nm, and its place is only rough.", "The lowest plasmon is taken as the first energy at which ε₁ rises through zero with an ε₂ under 2, or under 5 if that zero is sharp. The strongest peak of energy loss can lie far higher. Over 8 eV ε₁ often grazes zero, so the plasmon can be many eV wide, and another zero could have counted. Its energy hasn't been tested against measurement.", "The remaining notes are on the crystal's structure and ground state.", "r²SCAN puts Eu's filled 4f levels too high, which narrows the gap of a compound of divalent Eu or closes it, and its volume can be 5% too small.", "r²SCAN can choose the wrong magnetic order in a metal."], "caution": "Some of these results are doubtful; see the notes after them.", "structure": {"cell": {"a": 3.719}, "sites": [["Eu", "1a", 0, 0, 0], ["Zn", "1b", 0.5, 0.5, 0.5]], "relaxed_in": "r²SCAN", "starting_structure": "a measured one from the Crystallography Open Database"}, "values": {"unscreened_plasma_energy_of_free_electrons_eV": 3.87, "polarisation_of_plasmon_and_onset": "in the direction in which the crystal conducts best", "lowest_plasmon_eV": 9.68, "interband_onset_eV": null, "reflectance_percent": {"450 nm": 48, "550 nm": 46, "633 nm": 51, "650 nm": 53}, "permittivity_at_633_nm": {"ε1": -3.4, "ε2": 11}, "dip_in_reflectance": {"wavelength_nm": 530, "reflectance_percent": 46}, "interband_ε2": {"0.5 eV": 34, "0.75 eV": 54, "1 eV": 28, "1.25 eV": 27, "1.5 eV": 18, "2 eV": 11, "3 eV": 11, "5 eV": 5.2}, "plasmonic_quality_−ε1/ε2_at_633_nm": 0.31, "colour_CIELAB": {"L*": 74, "a*": 4, "b*": -1, "C*": 4}, "sunlight_absorbed_by_an_opaque_piece_percent": 42, "daylight_through_a_10_nm_film_percent": 37, "width_of_hyperbolic_range_eV": null, "absorption_of_a_small_sphere_in_water_um2_per_um3": {"400 to 700 nm": 22, "700 to 1350 nm": 6.6}, "mean_interband_ε2_from_800_to_2500_nm": 34}, "ground_state": {"method": "r²SCAN", "program": "dft", "energy_above_hull_meV_per_atom": 0, "magnetic_order": "antiferromagnetic"}, "notes_on_the_results": {"notes": ["The DFT code found the electrons' ground state again for the spectrum, with its own PAW datasets, at the structure that an earlier build had relaxed. The spectrum's ε₁ includes, at each photon energy, the part from the empty bands above those that are summed, and from the atoms' cores where their datasets allow that.", "The free electrons' plasma energy is 3.87 eV (4.3 along a, 3.6 along c and 3.6 along b). The plasmon is given for light polarised in the direction in which the crystal conducts best. That polarisation's ε₁ first rises through zero at 0.61 eV, but with an ε₂ of 54 that is too damped to count as a plasmon. The lowest zero that is sharp, or has little loss, is the plasmon at 9.68 eV.", "Up to 8 eV, the mean ε₂ of the transitions between bands has local peaks of 56 at 0.7 eV and 3.0 at 7.2 eV. For light polarised in the direction in which the crystal conducts best, the ε₂ of the transitions between bands is already over 1 at 0.3 eV, the lowest energy that is looked at, so no onset is given. A clear window, in which it stays under 1 just above the plasmon, is looked for only where the plasmon lies under 5 eV.", "At 633 nm, depending on the polarisation, the reflectance runs from 49 to 52%, a contrast of 3 points.", "The absorption of a small sphere of it in water has no strong, clear peak between 0.5 and 5 eV, but rises to 100 μm² per μm³ by 5 eV. The sphere's plasmon needs ε₁ near −3.5 and a small ε₂.", "From 0.58 eV to 0.64 eV, ε₁ is negative for one polarisation and positive for another. But to count as hyperbolic it has to be larger in size than ε₂ in both, and no such range is 0.05 eV wide. Within that stretch it comes nearest at 0.60 eV, where ε is −0.40 + 51i along a and 0.59 + 55i along b.", "These are the figures of the magnetic order that is given, and can change much with that order. The plasma energy and colour can be far off if the moments are false. Its magnetic order, with its orbitals, has less symmetry than the structure, and so adds to any difference between polarisations. Domains, or warmth, would average that part out. r²SCAN misplaces the f levels of Eu, so the transitions from or to them are unreliable.", "The order of its spins splits polarisations that the structure makes alike, so its contrast between polarisations and any hyperbolic range may owe something to that order, and aren't given as values.", "ε₁ only grazes zero at the plasmon of 9.68 eV, so a small change in ε₁ would remove that crossing. At energies just above the plasmon it stays under 0.01, and it turns negative again at 9.69 eV. Its widest positive stretch after that is from 11.71 eV to the spectrum's end, at 24.00 eV.", "The remaining notes are on the crystal's structure and ground state.", "Its volume ends 7% smaller than in the measured structure from which it began, which is beyond the usual error.", "Learned potentials relaxed some other structures of this formula and put them higher, and DFT didn't calculate them, so one may still be lower.", "In its magnetic order, a distortion strains the crystal by up to 0.9%, which is averaged out in the structure that is given."]}, "run_times": {"this_property": ["r²SCAN single point with independent-particle optics (4 atoms, 1,944 k-points, 54 empty bands, k·p interpolation between 972 of the k-points, spin-polarised): 68 s on 16 vCPUs (Intel Xeon)."]}}